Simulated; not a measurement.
{"formula": "Nb2Fe21B6", "space_group": "Fm-3m", "property": "relaxed structure and formation energy", "method": {"name": "r²SCAN", "program": "dft", "known_error": "On magnetic metals in our tests, it missed measured formation enthalpies by 0.08 eV per atom and volumes by 2% on average. Its competing phases and elements may have used any of our builds. Put on one zero, their energies agreed within 0.13 meV per atom in nine of ten, but about one magnetic run in fifty ended in another state."}, "notes": ["A learned potential took the relaxation's first steps, and DFT finished it. No distortion of lower symmetry was looked for, except any that an order of spins or orbitals brings, so the crystal may be unstable against one.", "The hull is built from a list of measured and predicted phases of these elements, in the same method. Most of those were relaxed by a learned potential and then loosely by DFT, which in a few left the potential's cell as it was.", "In our tests the cohesive energies of 22 transition metals missed by 0.4 eV per atom on average, and a compound carries its elements' errors in proportion.", "The states at the Fermi level are averaged over about 0.1 eV.", "A label such as Fe1 counts that element's sites, in the structure's order.", "The formation energy is relative to bcc Nb, ferromagnetic bcc Fe and α-rhombohedral B.", "Our list of phases has no other structure of this formula, so none was compared.", "r²SCAN puts the magnetic metals Cr, Fe and Co too low in energy beside many of their compounds, so one that has been made can seem unstable, most of all where that element is among its competing phases. In our tests, the formation energies of CoSb, Co₂P, Zr₂Co, HfCo₂, FeGe, FeSi and Cr₃Si lay about 0.1 to 0.2 eV per atom above measured ones, but those of Pt's alloys with Cr or Fe (CrPt₃, FePt, FePt₃ and Fe₃Pt) lay about as far below.", "r²SCAN can give a metal moments that are too large, or that the real one lacks, and can choose the wrong order."], "values": {"formation_energy_eV_per_atom": -0.165, "energy_above_hull_meV_per_atom": 54, "cohesive_energy_eV_per_atom": 5.27, "band_gap_eV": 0.0, "states_at_fermi_level_per_eV_per_atom": 0.68, "unenhanced_sommerfeld_coefficient_mJ_per_K2_per_mol_of_atoms": 1.6, "density_g_per_cm3": 7.67, "volume_Å3_per_atom": 10.63, "magnetic_order": "ferrimagnetic", "kind_of_order_is_decided_in_this_method": true, "net_moment_μB_per_formula_unit": 47.03, "dimensions_of_bonding": 3, "is_polar": false, "nearest_neighbours_Å": {"Fe–B": 2.11, "Fe–Fe": 2.37, "Nb–Fe": 2.5}, "neighbours": {"Nb": "16 Fe (4 at 2.50 and 12 at 2.93 Å)", "Fe1": "12 Fe at 2.60 Å", "Fe2": "3 B at 2.11 Å, 9 Fe (3 at 2.48 and 6 at 2.66 Å) and 1 Nb at 2.50 Å", "Fe3": "2 B at 2.14 Å (152° apart), 10 Fe (1 at 2.37, 5 at 2.60 and 4 at 2.66 Å) and 2 Nb at 2.93 Å", "B": "8 Fe (4 at 2.11 and 4 at 2.14 Å) [BFe₈ square antiprism]"}, "lowest_mixture_of_other_formulas": [{"formula": "Fe", "share_of_atoms": 0.494}, {"formula": "Fe2B", "space_group": "I4/mcm", "share_of_atoms": 0.345, "formation_energy_eV_per_atom": -0.243, "structure_is_from": "the Materials Project"}, {"formula": "Nb3B4", "space_group": "Immm", "share_of_atoms": 0.161, "formation_energy_eV_per_atom": -0.837, "structure_is_from": "the Materials Project"}], "energy_above_that_mixture_meV_per_atom": 54}, "structure": {"cell": {"a": 10.722}, "sites": [["Nb", "8c", 0.25, 0.25, 0.25], ["Fe", "4a", 0, 0, 0], ["Fe", "32f", 0.3844, 0.3844, 0.3844], ["Fe", "48h", 0, 0.1718, 0.1718], ["B", "24e", 0.2742, 0, 0]], "relaxed_in": "r²SCAN", "before_relaxation": {"source": "a calculated one from the Alexandria database", "space_group": "Fm-3m", "cell": {"a": 10.667}, "sites": [["Nb", "8c", 0.25, 0.25, 0.25], ["Fe", "4a", 0, 0, 0], ["Fe", "32f", 0.3841, 0.3841, 0.3841], ["Fe", "48h", 0, 0.1709, 0.1709], ["B", "24e", 0.2739, 0, 0]]}}, "run_times": {"relaxation_and_ground_state": ["The learned potential PET-OMat, first guess at the structure, which DFT may not use (29 atoms): 9 s on 4 vCPUs (AMD EPYC).", "r²SCAN single point (29 atoms, 3×3×3 k-mesh, spin-polarised): 22 s on 4 vCPUs (AMD EPYC).", "r²SCAN single point, 2 runs (29 atoms, spin-polarised, light settings): 22 s (5×5×5 k-mesh) and 43 s (6×6×6 k-mesh) on 16 vCPUs (Intel Xeon).", "r²SCAN relaxation, 4 runs (spin-polarised): from 13 s (29 atoms, 5×5×5 k-mesh, 6 steps) to 3.5 min (58 atoms, 64 k-points, 12 steps) on 16 vCPUs, summing to 5.0 min.", "r²SCAN single point (29 atoms, 6×6×6 k-mesh, light settings): 20 s on 4 vCPUs (AMD EPYC).", "r²SCAN single point, 16 runs (spin-polarised): from 11 s (29 atoms, 5×5×5 k-mesh, light settings) to 2.1 min (58 atoms, 108 k-points, light settings) on 16 vCPUs, summing to 11 min.", "r²SCAN single point with band energies (29 atoms, 7×7×7 k-mesh, bands at 47 k-points, spin-polarised): 22 s on 16 vCPUs (AMD EPYC).", "Together these used 4.8 vCPU-hours."]}}